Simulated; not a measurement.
{"formula": "Sr2Pd(OH)8", "space_group": "P2_1/c", "property": "electric field gradients and quadrupole couplings", "method": {"name": "r²SCAN", "program": "dft", "known_error": "In our tests on 74 crystals, 83 quadrupole couplings of various elements lay typically 10% from the measured ones, and within 25% four times in five, though small ones can be far off."}, "notes": ["The gradients are for atoms at rest. Vzz is the tensor's principal value of largest size. A coupling is the size of eQVzz/h, for the isotope's tabulated quadrupole moment Q (Stone, IAEA, INDC(NDS)-0833, 2021). A site's number counts its element's sites in the structure's order.", "Our tests had no ²H. Where water or a CH₃, NH₃ or NH₄ group turns, a measured coupling is an average, and can be far smaller.", "The remaining notes are on the crystal's structure and ground state.", "In our tests on compounds of Rh, Ir, Pd, Pt or Au with oxygen or a halogen, the gap in r²SCAN was typically 30 to 50% narrower than HSE06's, which may itself be too wide."], "values": {"sites": {"Sr": {"Vzz_1e21_V_per_m2": -6.27, "asymmetry": 0.73, "isotope": "87Sr", "quadrupole_coupling_size_MHz": 46.2, "highest_NQR_line_MHz": 7.36}, "Pd": {"Vzz_1e21_V_per_m2": null}, "O1": {"Vzz_1e21_V_per_m2": -13.4, "asymmetry": 0.59, "Vzz_axis": "at 90° to the line to its nearest atom, an H", "isotope": "17O", "quadrupole_coupling_size_MHz": 8.31, "highest_NQR_line_MHz": 2.35}, "O2": {"Vzz_1e21_V_per_m2": -12.2, "asymmetry": 0.65, "Vzz_axis": "at 90° to the line to its nearest atom, an H", "isotope": "17O", "quadrupole_coupling_size_MHz": 7.55, "highest_NQR_line_MHz": 2.12}, "O3": {"Vzz_1e21_V_per_m2": -13.9, "asymmetry": 0.62, "Vzz_axis": "at 90° to the line to its nearest atom, an H", "isotope": "17O", "quadrupole_coupling_size_MHz": 8.59, "highest_NQR_line_MHz": 2.42}, "O4": {"Vzz_1e21_V_per_m2": 13.0, "asymmetry": 0.09, "Vzz_axis": "towards a neighbouring H", "isotope": "17O", "quadrupole_coupling_size_MHz": 8.05, "highest_NQR_line_MHz": 2.41}, "H1": {"Vzz_1e21_V_per_m2": 3.68, "asymmetry": 0.08, "isotope": "2H", "quadrupole_coupling_size_MHz": 0.255, "highest_NQR_line_MHz": 0.196}, "H2": {"Vzz_1e21_V_per_m2": 2.63, "asymmetry": 0.13, "isotope": "2H", "quadrupole_coupling_size_MHz": 0.182, "highest_NQR_line_MHz": 0.142}, "H3": {"Vzz_1e21_V_per_m2": 4.4, "asymmetry": 0.01, "isotope": "2H", "quadrupole_coupling_size_MHz": 0.304, "highest_NQR_line_MHz": 0.229}, "H4": {"Vzz_1e21_V_per_m2": 4.01, "asymmetry": 0.09, "isotope": "2H", "quadrupole_coupling_size_MHz": 0.277, "highest_NQR_line_MHz": 0.214}}}, "structure": {"cell": {"a": 5.955, "b": 10.986, "c": 5.97, "beta": 113.08}, "sites": [["Sr", "4e", 0.271, 0.1278, 0.6045], ["Pd", "2a", 0, 0, 0], ["O", "4e", 0.0163, 0.1683, 0.8756], ["O", "4e", 0.1187, 0.5616, 0.2506], ["O", "4e", 0.345, 0.0248, 0.2357], ["O", "4e", 0.4428, 0.7304, 0.4746], ["H", "4e", 0.1498, 0.6901, 0.7336], ["H", "4e", 0.2402, 0.6255, 0.3406], ["H", "4e", 0.3653, 0.7381, 0.0774], ["H", "4e", 0.4066, 0.0859, 0.1568]], "relaxed_in": "r²SCAN", "starting_structure": "a guess, made by putting other elements into another crystal's structure, and relaxing or resizing it with learned potentials"}, "ground_state": {"method": "r²SCAN", "program": "dft", "energy_above_hull_meV_per_atom": 0, "magnetic_order": "none"}, "notes_on_the_results": {"notes": ["In 10²¹ V/m², Vzz comes out as −3.68 (asymmetry 0.26) at Pd. That isn't given as a value, since it's what is left of large parts that cancel, on which our codes have disagreed.", "By Löwdin's projections, O1's p orbital along the axis of Vzz holds 1.89 electrons, and the two across it 1.55 each on average; O3's p orbital along the axis of Vzz holds 1.88 electrons, and the two across it 1.55 each on average; O4's p orbital along the axis of Vzz holds 1.48 electrons, and the two across it 1.80 each on average. These counts move charge from anions to cations, so they compare only between sites with like neighbours, and to about 0.03 electron. In our tests such counts followed large changes of a gradient, but not always those of about 10%."]}, "run_times": {"this_property": ["r²SCAN single point with electric field gradients (38 atoms, 126 k-points): 13 s on 16 vCPUs (Intel Xeon).", "r²SCAN single point (38 atoms, 126 k-points): 19 s on 16 vCPUs (Intel Xeon).", "Together these used 8.5 vCPU-minutes."]}}